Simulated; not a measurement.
{"material": "amorphous Hf₃₆La₃₄Zr₃₀ oxide", "family": "amorphous high-κ oxides", "design": {"base": "Zr", "second": "Hf", "second_percent": 36, "third": "La", "third_percent": 34, "fourth": null, "fourth_percent": 0, "nitrogen": 0}, "nominal_atomic_percent": {"Hf": 12.72, "La": 12.01, "O": 64.66, "Zr": 10.6}, "method": "One cell of this glass, which learned potentials quenched from the melt and DFT then relaxed. One cell's values scatter about the glass's. Springs kept the hot anions from pairing. So fast a quench leaves more disorder than a real glass has, and the composition may really crystallise or unmix. VASP then calculated the cells in r²SCAN+rVV10 at one k-point, without spin. A cell counts as relaxed if no force is over 0.15 eV/Å. A learned potential proposes how the ions follow a strain or a field, and directions in which it slides are pinned. That can leave one cell's modulus a fifth too high. The moduli are Voigt's averages, an upper bound. Neighbours are counted within 1.32 times the cation's usual distance to its three nearest anions, and their means are over the cations. The mean bond length averages each kind of bond's median. The formation energy is from the elements' crystals and molecules, whose runs had their own cutoff and k-meshes, with no correction. The electrons' responses are plain r²SCAN's. The spectrum is of independent electrons on a finer mesh, with the empty bands raised by HSE06's shift. Tauc's line is fitted where α is 30,000 to 200,000 per cm, and no gap is given where it ends well below the cells' lowest transitions. The index is at 633 nm, from ε∞ in a finite field, with that spectrum's dispersion.", "check_against_measurements": {"summary": "Against measurements on dense films and bulk glasses of oxides and oxynitrides, this method's mean error, and its root-mean-square error in a change, were: density 1% low and 5% (45 cases); Young's modulus 18% low and 21% (29 cases); index 1% high and 3% (34 cases); dielectric constant κ 3% low and 37% (76 cases); Tauc gap 13% low and 23% (31 cases, and 1 with no value). Over amorphous materials of all sorts, they were 1% high and 2% for 50 bond lengths, and 1% high and 13% for 53 coordination numbers. No formation energy or thermal conductivity was compared.", "properties": {"density": {"bar": "met", "least_change_taken_as_resolved": "12%"}, "Young's modulus": {"bar": "missed, with an error in a change of 21% (23% among films), against a bar of 11% and 64% for predicting no change", "least_change_taken_as_resolved": "26%"}, "refractive index": {"bar": "missed, with an error in a change of 4.1% among films, against a bar of 3.5% and 19% for predicting no change", "least_change_taken_as_resolved": "7%"}, "dielectric constant κ": {"bar": "missed, with an error in a change of 37% (45% among films), against a bar of 15% and 90% for predicting no change", "least_change_taken_as_resolved": "57%"}, "Tauc gap": {"bar": "missed, with an error in a change of 23%, against a bar of 9% and 39% for predicting no change", "least_change_taken_as_resolved": "26%"}, "mean bond length": {"bar": "missed, with an error in a change of 2.7% among films, against a bar of 2% and 22% for predicting no change", "least_change_taken_as_resolved": "4%"}, "mean coordination number": {"bar": "missed, with an error in a change of 13% (15% among films), against a bar of 10% and 69% for predicting no change", "least_change_taken_as_resolved": "17%"}}}, "known_limit": "In the comparison with measurements, five of nine films with much La or Zr had a calculated κ of 1.6 to 1.8 times the measured one, though two of LaLuO₃ had a third too little. So a rise in κ that comes from adding either may not be real.", "atoms_in_the_cell": {"Hf": 13, "La": 12, "O": 66, "Zr": 11}, "density_g_per_cm3": 7.074, "youngs_modulus_gpa": 102.289, "mean_coordination": 6.5, "mean_bond_length_angstrom": 2.263, "formation_energy_ev_per_atom": -3.737, "bulk_modulus_gpa": 116.963, "shear_modulus_gpa": 37.766, "failures": [], "structure_from_the_learned_potential": {"cubic_cell_side_angstrom": 11.265, "positions_angstrom": {"Hf": [[7.599, 9.705, 10.336], [3.209, 3.54, 6.697], [7.115, 8.587, 4.64], [2.059, 10.9, 0.14], [7.28, 10.464, 7.298], [4.535, 5.132, 9.264], [8.876, 4.404, 1.645], [1.113, 6.006, 4.859], [10.442, 6.625, 10.813], [10.58, 9.666, 9.428], [5.282, 3.436, 4.245], [4.256, 8.067, 6.279], [10.174, 5.686, 7.673]], "La": [[5.439, 10.563, 1.979], [2.089, 6.284, 0.937], [10.532, 8.823, 5.803], [2.469, 8.868, 3.439], [4.517, 1.418, 9.401], [1.035, 3.248, 9.814], [2.043, 11.031, 7.202], [5.625, 6.599, 2.396], [8.245, 1.062, 4.113], [4.478, 8.68, 9.847], [9.615, 8.339, 2.282], [7.271, 3.066, 7.416]], "O": [[2.325, 2.384, 2.697], [10.402, 5.139, 5.559], [2.056, 3.985, 0.651], [0.352, 7.703, 3.974], [4.875, 3.397, 7.978], [7.56, 4.019, 0.07], [8.68, 6.419, 0.805], [3.358, 9.666, 0.944], [6.82, 6.597, 5.426], [7.044, 7.82, 9.426], [9.088, 5.893, 9.425], [7.534, 5.203, 2.909], [9.988, 4.153, 3.282], [0.371, 5.534, 9.444], [8.685, 2.227, 1.696], [3.5, 7.173, 2.279], [0.049, 10.919, 10.76], [1.213, 10.296, 4.904], [4.934, 6.846, 7.796], [6.57, 5.163, 8.823], [8.927, 7.456, 4.352], [0.067, 10.092, 7.661], [8.46, 10.008, 5.645], [0.969, 10.963, 1.972], [7.135, 8.434, 2.626], [2.463, 2.052, 8.166], [4.079, 10.174, 6.245], [1.059, 1.567, 5.649], [4.047, 2.086, 5.448], [7.106, 3.644, 5.003], [1.357, 5.158, 3.057], [8.313, 5.091, 6.91], [6.381, 8.758, 6.731], [0.392, 7.993, 9.582], [2.744, 4.963, 8.19], [9.408, 10.692, 2.702], [6.106, 10.437, 9.021], [5.855, 1.589, 3.536], [2.945, 10.608, 9.57], [3.129, 6.696, 10.044], [10.715, 3.589, 7.846], [6.495, 0.831, 6.495], [3.52, 11.124, 3.544], [11.018, 1.715, 3.134], [6.448, 10.527, 4.164], [0.173, 7.573, 1.031], [5.473, 1.465, 0.655], [9.224, 2.097, 5.902], [1.518, 4.206, 5.793], [8.76, 10.318, 8.667], [6.961, 1.892, 9.424], [0.476, 6.799, 6.886], [2.84, 1.406, 0.005], [5.004, 8.282, 4.354], [2.822, 8.476, 7.792], [9.121, 7.5, 7.302], [11.255, 2.239, 0.487], [4.257, 3.619, 10.566], [4.774, 4.148, 2.426], [6.061, 9.307, 0.234], [10.715, 4.845, 0.723], [9.333, 8.649, 10.781], [5.422, 6.182, 11.117], [8.351, 0.119, 0.1], [2.705, 7.19, 5.308], [4.311, 4.656, 5.45]], "Zr": [[7.142, 6.804, 7.511], [10.969, 3.038, 5.949], [7.319, 1.958, 0.083], [4.925, 0.308, 5.032], [1.488, 0.76, 3.78], [7.315, 6.0, 10.553], [10.308, 0.633, 1.33], [8.434, 5.377, 4.76], [3.724, 2.904, 1.182], [0.544, 3.489, 2.172], [1.818, 6.87, 8.455]]}}, "structure_relaxed_by_dft": {"cubic_cell_side_angstrom": 11.238, "positions_angstrom": {"Hf": [[7.571, 9.65, 10.336], [3.194, 3.523, 6.663], [7.112, 8.571, 4.641], [2.04, 10.873, 0.12], [7.249, 10.437, 7.31], [4.527, 5.121, 9.221], [8.849, 4.387, 1.656], [1.102, 6.005, 4.844], [10.413, 6.603, 10.795], [10.539, 9.634, 9.409], [5.266, 3.441, 4.219], [4.257, 8.029, 6.26], [10.159, 5.667, 7.654]], "La": [[5.438, 10.533, 1.98], [2.086, 6.256, 0.932], [10.51, 8.834, 5.793], [2.457, 8.855, 3.429], [4.505, 1.418, 9.368], [1.051, 3.226, 9.777], [2.04, 10.996, 7.181], [5.615, 6.625, 2.353], [8.218, 1.091, 4.107], [4.448, 8.663, 9.856], [9.611, 8.332, 2.289], [7.256, 3.054, 7.399]], "O": [[2.339, 2.384, 2.691], [10.384, 5.145, 5.541], [2.044, 3.969, 0.645], [0.345, 7.701, 3.96], [4.869, 3.388, 7.939], [7.553, 3.999, 0.071], [8.655, 6.399, 0.812], [3.362, 9.649, 0.909], [6.8, 6.584, 5.418], [7.028, 7.798, 9.401], [9.057, 5.9, 9.392], [7.491, 5.195, 2.9], [9.936, 4.126, 3.31], [0.365, 5.515, 9.424], [8.664, 2.216, 1.713], [3.492, 7.174, 2.265], [0.026, 10.892, 10.738], [1.201, 10.283, 4.905], [4.927, 6.806, 7.784], [6.568, 5.129, 8.807], [8.912, 7.439, 4.359], [0.061, 10.088, 7.655], [8.425, 9.995, 5.658], [0.972, 10.936, 1.965], [7.15, 8.436, 2.633], [2.464, 2.046, 8.133], [4.053, 10.139, 6.202], [1.093, 1.585, 5.634], [4.037, 2.09, 5.405], [7.095, 3.614, 4.981], [1.334, 5.149, 3.044], [8.302, 5.08, 6.89], [6.351, 8.736, 6.726], [0.385, 7.967, 9.55], [2.724, 4.945, 8.151], [9.407, 10.674, 2.734], [6.069, 10.4, 9.035], [5.831, 1.59, 3.494], [2.924, 10.584, 9.532], [3.114, 6.664, 10.015], [10.712, 3.589, 7.803], [6.443, 0.828, 6.505], [3.513, 11.096, 3.529], [11.0, 1.725, 3.15], [6.437, 10.512, 4.154], [0.189, 7.567, 1.02], [5.444, 1.446, 0.631], [9.206, 2.071, 5.919], [1.519, 4.205, 5.749], [8.726, 10.285, 8.669], [6.974, 1.867, 9.4], [0.478, 6.79, 6.855], [2.806, 1.411, 11.226], [5.005, 8.266, 4.328], [2.832, 8.444, 7.765], [9.109, 7.499, 7.296], [11.216, 2.232, 0.488], [4.223, 3.608, 10.521], [4.756, 4.16, 2.401], [6.06, 9.206, 0.275], [10.684, 4.836, 0.742], [9.31, 8.611, 10.77], [5.396, 6.17, 11.072], [8.308, 0.09, 0.143], [2.704, 7.168, 5.28], [4.315, 4.66, 5.442]], "Zr": [[7.138, 6.784, 7.506], [10.944, 3.036, 5.894], [7.303, 1.943, 0.091], [4.917, 0.311, 5.016], [1.499, 0.765, 3.768], [7.298, 5.974, 10.53], [10.278, 0.627, 1.327], [8.415, 5.362, 4.741], [3.73, 2.892, 1.168], [0.549, 3.479, 2.163], [1.806, 6.852, 8.434]]}}, "run_times": ["melt and quench on the learned potential PET-MAD-S 1.6 (with VASP's single points, to correct its pressure), 6 runs (99 to 102 atoms): 4,950 to 7,962 s each on 4 vCPUs (AMD EPYC, Intel Xeon).", "r²SCAN+rVV10 relaxation in VASP, 6 runs (99 to 102 atoms): 416 to 1,715 s each on 16 vCPUs (AMD EPYC, Intel Xeon).", "r²SCAN response to a field in VASP, 4 runs (99 to 102 atoms): 1,873 to 4,476 s each on 16 vCPUs (AMD EPYC, Intel Xeon).", "r²SCAN response to a field in VASP (again, by damped steps, as the Born charges had missed their sum rule), 2 runs (99 to 102 atoms): 3,258 to 4,797 s each on 16 vCPUs (AMD EPYC, Intel Xeon).", "r²SCAN+rVV10 force constants in VASP, 4 runs (99 to 102 atoms): 886 to 1,109 s each on 16 vCPUs (AMD EPYC, Intel Xeon).", "r²SCAN+rVV10 elastic constants in VASP, 6 runs (99 to 102 atoms): 1,206 to 3,062 s each on 16 vCPUs (AMD EPYC, Intel Xeon).", "HSE06 levels in VASP, 4 runs (99 to 102 atoms): 332 to 457 s each on 16 vCPUs (AMD EPYC, Intel Xeon).", "r²SCAN optical spectrum in VASP, 4 runs (99 to 102 atoms): 869 to 1,798 s each on 16 vCPUs (AMD EPYC, Intel Xeon)."]}